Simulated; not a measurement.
{"reaction": "BCl(NMe2)2 → B(NMe2)2 + Cl", "what": "Loss of Cl from chlorobis(dimethylamino)borane as a radical, in the gas", "ligands": {"NMe2": "dimethylamido"}, "about": "Each species is calculated as one uncharged molecule in vacuum, in its lowest form found, whatever its form in a real solid, liquid or vapour. Molecules are chosen to fill series, and some have never been made.", "series": ["Loss of Cl from MCl(NMe2)2 as a radical, in the gas", "Loss of X from B(NMe2)2X as a radical, in the gas", "Loss of Cl from BClZ2 as a radical, in the gas", "Loss of Cl from BClₙ(NMe2)₃₋ₙ as a radical, in the gas"], "method": {"program": "The DFT code, in Gaussian basis sets, with all electrons and scalar relativity (X2C).", "structures": "Shapes, conformers and spins were searched with the learned potential OrbMol-v2. The lowest few of each spin were then relaxed in PBE0-D3(BJ), which also gave the harmonic vibrations. That used x2c-TZVPPall on C and H, and the energies' basis on other atoms.", "energies": "Single points on those structures, each with a search for lower electronic states, in x2c-TZVPPall (quadruple zeta from K on) with added diffuse functions, and with no counterpoise correction. Open shells are unrestricted, and so is a singlet where that lowers it. Each species has the spin that is lowest in ωB97M-V, which is the main method. ωB97M(2) is a double hybrid.", "CCSD(T)": "On restricted Hartree–Fock orbitals, in x2c-TZVPPall, plus MP2's change on going to x2c-QZVPPall with added diffuse functions. Hf to Hg instead have cc-pwCVTZ-PP and cc-pwCVQZ-PP, with core potentials. The valence is correlated, with any shells just under it, and the rest is frozen. It isn't extrapolated to a complete basis.", "thermal_terms": "An ideal gas at 1 bar, of rigid rotors with PBE0-D3(BJ)'s unscaled harmonic vibrations. The entropy of modes under about 100 cm⁻¹ is damped by Grimme's formula. Only one conformer counts, so entropies and free energies of floppy molecules are rough. All the methods share these terms, and the spin–orbit shift.", "charges_and_bond_orders": "Intrinsic charges and spin populations come from the DFT code's own form of intrinsic atomic orbitals, and bond orders are Wiberg–Mayer indices in similar orbitals.", "spin_orbit_coupling": "Only degenerate radicals' first-order lowering is counted, from their PBE0 orbitals, or for a free atom from the DFT code's built-in PBE atom."}, "check_against_measurements": "This reaction counts as unchecked, as the check had too few cases like it. On 36 measured main-group bond enthalpies (nearly all to H, halogens or alkyls, and none of them to Ga or In), ωB97M-V is off by a mean of 10 kJ/mol (3.1%), and passes the marks that were set beforehand.", "check_of_the_search": "Of 139 random reactions that were searched again, with 2.5 times the effort and other random starts, 0 of 263 species and 2 of 32 saddles came out over 4 kJ/mol lower. The largest fall in a barrier was 41 kJ/mol (13%). The reaction enthalpies moved by a mean of 0.1 kJ/mol (0.04%). That leaves out 1 whose repeat hadn't ended.", "products_less_reactants": {"enthalpy_at_298_K_kJ_per_mol": {"ωB97M-V": 518.2, "PBE0-D3(BJ)": 499.4, "r²SCAN-D4": 493.4, "ωB97M(2)": 511.2, "CCSD(T)": 503.7}, "agreement": "The 5 values agree on its sign. They span 25 kJ/mol, or 5% of ωB97M-V's.", "its_parts_kJ_per_mol": {"ωB97M-V electronic energy": 527.8, "spin–orbit shift": -3.7, "PBE0-D3(BJ) zero-point energy": -9.5, "heating to 298 K": 3.5}, "PBE0-D3(BJ)_entropy_at_298_K_J_per_mol_K": 145, "ωB97M-V_Gibbs_energy_at_1_bar_kJ_per_mol": {"298 K": 475, "500 K": 445, "700 K": 415}, "D3(BJ)_dispersion's_part_of_PBE0's_value_kJ_per_mol": 8.5}, "the_broken_bond_in_PBE0-D3(BJ)": {"ligand": "Cl", "distances_Å": {"B–Cl": 1.804}, "bond_order": 1.03, "relaxed_force_constant_N_per_m": 273, "ligand's_intrinsic_charge_e": -0.18, "ligand's_Bader_charge_e": -0.74, "electronic_energy_to_part_the_unrelaxed_fragments_kJ_per_mol": 513, "their_relaxation_afterwards_kJ_per_mol": {"the rest": -5, "the ligand": 0}}, "ceilings_on_the_rate": {"method": "A rough ceiling, as no path was searched: the equilibrium constant, times the rate at which the two products would rejoin if every collision of hard spheres 5 Å across did so, and at most kT/h. A barrier to rejoining, a change of spin or the need to line up makes the real rate lower, perhaps by powers of ten. It's the forward rate alone, in the high-pressure limit, so a small molecule at a reactor's pressure can be far slower, and a surface far faster. The rates aren't checked against measurements, and an error of 10 kJ/mol changes one 8-fold at 300 °C. The methods share their entropies, whose error can be tenfold too, and isn't in the spread.", "200 °C": {"log10_of_the_rate_per_s": {"ωB97M-V": -39.7, "PBE0-D3(BJ)": -37.6, "r²SCAN-D4": -37.0, "ωB97M(2)": -38.9, "CCSD(T)": -38.1}, "spread_across_methods_in_powers_of_ten": 2.7, "in_ωB97M-V": {"set_by": "the products' parting", "ΔH_kJ_per_mol": 519, "log10_of_the_prefactor_of_exp(−ΔH/RT)_per_s": 17.6}}, "300 °C": {"log10_of_the_rate_per_s": {"ωB97M-V": -29.7, "PBE0-D3(BJ)": -28.0, "r²SCAN-D4": -27.5, "ωB97M(2)": -29.1, "CCSD(T)": -28.4}, "spread_across_methods_in_powers_of_ten": 2.3, "in_ωB97M-V": {"set_by": "the products' parting", "ΔH_kJ_per_mol": 519, "log10_of_the_prefactor_of_exp(−ΔH/RT)_per_s": 17.5}}, "400 °C": {"log10_of_the_rate_per_s": {"ωB97M-V": -22.7, "PBE0-D3(BJ)": -21.3, "r²SCAN-D4": -20.8, "ωB97M(2)": -22.2, "CCSD(T)": -21.6}, "spread_across_methods_in_powers_of_ten": 1.9, "in_ωB97M-V": {"set_by": "the products' parting", "ΔH_kJ_per_mol": 519, "log10_of_the_prefactor_of_exp(−ΔH/RT)_per_s": 17.5}}}, "species": [{"species": "BCl(NMe2)2", "name": "chlorobis(dimethylamino)borane", "formula": "C4H12BClN2", "spin": "singlet", "starts_relaxed": {"by the learned potential": 32, "by DFT, until clearly higher": 1}, "in_PBE0-D3(BJ)": {"bonds_to_the_centre": [{"ligand": "Cl", "count": 1, "distances_Å": {"B–Cl": 1.804}, "bond_order": 1.03, "relaxed_force_constant_N_per_m": 273, "ligand's_intrinsic_charge_e": -0.18}, {"ligand": "NMe2", "count": 2, "distances_Å": {"B–N": 1.413}, "bond_order": 1.2, "relaxed_force_constant_N_per_m": 583, "ligand's_intrinsic_charge_e": -0.06}], "angles_degrees": {"Cl–B–N": [118], "N–B–N": [125]}, "centre's_charge_e": {"intrinsic": 0.3, "Bader": 2.18}, "dipole_moment_D": 2.51, "highest_filled_level_eV": -6.26, "orbital_gap_eV": 5.99, "zero_point_energy_kJ_per_mol": 452.8, "entropy_at_298_K_J_per_mol_K": 412, "strongest_harmonic_infrared_bands_[cm⁻¹,km/mol]": [[1268, 111], [1447, 95], [1582, 356], [3005, 304], [3045, 150]], "atoms_Å": "B 0.000 0.000 0.000; Cl -1.310 1.125 0.524; C -0.608 -1.631 1.828; N 0.295 -1.100 0.836; C 1.593 -1.728 0.880; H -0.217 -1.477 2.841; H -1.580 -1.149 1.760; H -0.745 -2.709 1.685; H 2.312 -1.175 0.280; H 1.567 -2.767 0.527; H 1.961 -1.743 1.912; C 1.285 -0.738 -2.025; N 0.660 0.281 -1.218; C 0.669 1.574 -1.856; H 1.079 -1.730 -1.628; H 2.372 -0.607 -2.095; H 0.886 -0.697 -3.045; H 0.205 2.321 -1.217; H 1.697 1.890 -2.067; H 0.127 1.548 -2.809"}}, {"species": "B(NMe2)2", "name": "bis(dimethylamido)boron", "formula": "C4H12BN2", "spin": "doublet", "⟨S²⟩_in_ωB97M-V": 0.752, "starts_relaxed": {"by the learned potential": 32, "by DFT, until clearly higher": 1}, "in_PBE0-D3(BJ)": {"bonds_to_the_centre": [{"ligand": "NMe2", "count": 2, "distances_Å": {"B–N": 1.402}, "bond_order": 1.27, "relaxed_force_constant_N_per_m": 597, "ligand's_intrinsic_charge_e": -0.07}], "angles_degrees": {"N–B–N": [130]}, "centre's_charge_e": {"intrinsic": 0.14, "Bader": 1.55}, "centre's_intrinsic_spin_population": 0.91, "dipole_moment_D": 1.54, "highest_filled_level_eV": -4.62, "orbital_gap_eV": 4.05, "zero_point_energy_kJ_per_mol": 443.4, "entropy_at_298_K_J_per_mol_K": 392, "strongest_harmonic_infrared_bands_[cm⁻¹,km/mol]": [[1171, 118], [1442, 99], [1593, 358], [2999, 352], [3041, 149]], "atoms_Å": "B 0.000 0.000 0.000; C -2.283 0.963 0.048; N -1.232 0.177 0.646; C -1.625 -0.465 1.880; H -1.943 1.362 -0.906; H -2.570 1.802 0.693; H -3.179 0.355 -0.126; H -2.582 -0.983 1.745; H -0.886 -1.205 2.181; H -1.754 0.254 2.698; C 1.622 -0.373 1.903; N 1.231 -0.434 0.513; C 2.283 -0.893 -0.360; H 0.882 0.170 2.487; H 1.749 -1.371 2.341; H 2.579 0.152 2.002; H 1.945 -0.851 -1.394; H 2.569 -1.927 -0.130; H 3.180 -0.269 -0.259"}}, {"species": "Cl", "name": "chlorine atom", "formula": "Cl", "smiles": "[Cl]", "spin": "doublet", "⟨S²⟩_in_ωB97M-V": 0.752}], "run_times": ["search over shapes, conformers and spins, with the learned potential OrbMol-v2, 2 runs (19 to 20 atoms): 60 to 95 s each on 4 vCPUs (AMD EPYC).", "PBE0-D3(BJ) relaxations and vibrations, in the DFT code, 2 runs (19 to 20 atoms): 105 to 137 s each on 8 vCPUs (AMD EPYC).", "single points in four functionals, with PBE0's charges and bond orders, in the DFT code, 2 runs (19 to 20 atoms): 53 to 91 s each on 8 vCPUs (AMD EPYC).", "PBE0-D3(BJ) relaxations and vibrations, in the DFT code (1 atoms): 5 s on 4 vCPUs (Intel Xeon).", "single points in four functionals, with PBE0's charges and bond orders, in the DFT code (1 atoms): 7 s on 4 vCPUs (Intel Xeon).", "CCSD(T) in a triple-zeta basis, and MP2 in a quadruple-zeta one, in the DFT code, 2 runs (19 to 20 atoms): 356 to 1,073 s each on 16 vCPUs (AMD EPYC).", "CCSD(T) in a triple-zeta basis, and MP2 in a quadruple-zeta one, in the DFT code (1 atoms): 4 s on 4 vCPUs (AMD EPYC).", "PBE0-D3(BJ) single points of the two unrelaxed fragments, in the DFT code (19 atoms): 6 s on 4 vCPUs (AMD EPYC)."]}